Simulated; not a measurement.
{"formula": "LaAg2Sb2", "space_group": "Cmcm", "property": "electric field gradients and quadrupole couplings", "method": {"name": "r²SCAN+rVV10", "program": "dft", "known_error": "In our tests on 74 crystals, 83 quadrupole couplings of various elements lay typically 10% from the measured ones, and within 25% four times in five, though small ones can be far off."}, "notes": ["The gradients are for atoms at rest. Vzz is the tensor's principal value of largest size. A coupling is the size of eQVzz/h, for the isotope's tabulated quadrupole moment Q (Stone, IAEA, INDC(NDS)-0833, 2021). A site's number counts its element's sites in the structure's order.", "Spin–orbit coupling is left out, which can move the gradients at and beside Sb. In our tests it moved some heavy elements' by next to nothing, and Bi's in Bi₂Se₃ by over half."], "caution": "Some of these results are doubtful; see the notes after them.", "values": {"sites": {"La": {"Vzz_1e21_V_per_m2": 2.2, "asymmetry": 0.47, "isotope": "139La", "quadrupole_coupling_size_MHz": 11.0, "highest_NQR_line_MHz": 2.29}, "Ag1": {"Vzz_1e21_V_per_m2": -2.75, "asymmetry": 0.41}, "Ag2": {"Vzz_1e21_V_per_m2": 3.4, "asymmetry": 0.71}, "Sb1": {"Vzz_1e21_V_per_m2": 23.2, "asymmetry": 0.1, "Vzz_axis": "along b", "isotope": "121Sb", "quadrupole_coupling_size_MHz": 305, "highest_NQR_line_MHz": 91.4}, "Sb2": {"Vzz_1e21_V_per_m2": -39.0, "asymmetry": 0.01, "Vzz_axis": "along b", "isotope": "121Sb", "quadrupole_coupling_size_MHz": 512, "highest_NQR_line_MHz": 154}}}, "structure": {"cell": {"a": 4.439, "b": 25.061, "c": 4.412}, "sites": [["La", "4c", 0, 0.1485, 0.25], ["Ag", "4c", 0, 0.5358, 0.25], ["Ag", "4c", 0, 0.9636, 0.25], ["Sb", "4c", 0, 0.3924, 0.25], ["Sb", "4c", 0, 0.7502, 0.25]], "relaxed_in": "r²SCAN+rVV10", "starting_structure": "a calculated one from the Alexandria database"}, "ground_state": {"method": "r²SCAN+rVV10", "program": "dft", "energy_above_hull_meV_per_atom": 39, "magnetic_order": "none"}, "notes_on_the_results": {"notes": ["By Löwdin's projections, Sb1's p orbital along the axis of Vzz holds 1.20 electrons, and the two across it 1.34 each on average; Sb2's p orbital along the axis of Vzz holds 1.37 electrons, and the two across it 1.00 each on average. These counts move charge from anions to cations, so they compare only between sites with like neighbours, and to about 0.03 electron. In our tests such counts followed large changes of a gradient, but not always those of about 10%.", "At La, Ag1 and Ag2, a coarser mesh of k-points may change the gradient by up to a quarter, or by 0.04 × 10²¹ V/m² where it is small."]}, "run_times": {"this_property": ["r²SCAN+rVV10 single point with electric field gradients, 2 runs (10 atoms): 21 s (800 k-points) and 31 s (1,600 k-points) on 16 vCPUs (AMD EPYC).", "r²SCAN+rVV10 single point (10 atoms, 384 k-points): 23 s on 16 vCPUs (AMD EPYC).", "Together these used 20 vCPU-minutes."]}}